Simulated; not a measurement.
{"formula": "C3H6MnN4O4", "space_group": "Pca2_1", "property": "surface energy and band edges", "of": {"face": "(0 0 1)", "terminations": ["2 H, with O at 0.53 Å beneath it as cut", "N, with O at 0.12 Å beneath it as cut"]}, "method": {"name": "r²SCAN+rVV10 on a slab", "program": "dft"}, "notes": ["The slab's two sides differ, so its energy and stress are their means, and any pair of numbers is in the order of the terminations.", "The slab is bare and stoichiometric. A learned potential (PET-OMat) chose its cut.", "The remaining notes are on the crystal's structure and ground state.", "Without a U, the gap in r²SCAN+rVV10 of a compound with moments on an open d shell can be several times too narrow.", "r²SCAN+rVV10 can choose the wrong magnetic order, or give one to a crystal that really has none."], "caution": "Some of these results are doubtful; see the notes after them.", "values": {"mean_surface_energy_J_per_m2": null, "ionisation_energy_eV": null, "electron_affinity_eV": null}, "structure": {"cell": {"a": 9.741, "b": 8.371, "c": 8.108}, "sites": [["Mn", "4a", 0.0617, 0.2474, 0], ["C", "4a", 0.1849, 0.9913, 0.4661], ["C", "4a", 0.2477, 0.7021, 0.423], ["C", "4a", 0.2496, 0.8667, 0.855], ["O", "4a", 0.0442, 0.2464, 0.7287], ["O", "4a", 0.0657, 0.9675, 0.5217], ["O", "4a", 0.0718, 0.2669, 0.2626], ["O", "4a", 0.2506, 0.1179, 0.4949], ["N", "4a", 0.1413, 0.632, 0.4984], ["N", "4a", 0.1465, 0.6021, 0.9146], ["N", "4a", 0.1836, 0.4852, 0.5371], ["N", "4a", 0.1899, 0.468, 0.986], ["H", "4a", 0.0018, 0.3299, 0.3241], ["H", "4a", 0.0546, 0.1497, 0.6622], ["H", "4a", 0.0903, 0.3306, 0.6645], ["H", "4a", 0.1486, 0.2498, 0.3362], ["H", "4a", 0.1442, 0.8998, 0.8265], ["H", "4a", 0.1907, 0.8682, 0.2403]], "relaxed_in": "r²SCAN+rVV10", "starting_structure": "a measured one from the Crystallography Open Database", "slab": {"atoms": 216, "thickness_A": 24.3, "surface_cell": {"a": 8.37, "b": 9.74, "gamma": 90.0}}}, "ground_state": {"method": "r²SCAN+rVV10", "program": "dft", "energy_above_hull_meV_per_atom": 175, "magnetic_order": "antiferromagnetic"}, "notes_on_the_results": {"notes": ["Those differ slightly, which adds to the error of any difference between the runs, and can by itself fail a check.", "As cut, the slab has an electric field inside, from a polar cut or from charge that passes between its sides, and it wasn't relaxed. Another termination of this face needn't have one. Such a field tilts a slab's levels, and makes its energy depend on its thickness. So its figures are unreliable, and none is given as a value.", "The cut breaks 2.5 Mn–O (2.14 Å) bonds per nm², besides 2.5 H···N (1.89 Å) and 2.5 H···O (1.91 Å) hydrogen bonds, for the two new faces together.", "The remaining notes are on the crystal's structure and ground state.", "In rougher runs, whose k-points may differ, another magnetic order lies only 2.5 meV per Mn above the one that is given, and has a gap in r²SCAN+rVV10 that is about 0.3 eV narrower."], "on_the_method": {"known_error": "None applies, since it gives no value."}}, "run_times": {"this_property": ["The learned potential PET-OMat, first guess at the structure, which DFT may not use (72 atoms): 21 s on 4 vCPUs (Intel Xeon).", "The learned potential PET-OMat, screening and relaxations of candidate slabs, 8 runs: from 8 s (at most 96 atoms) to 18 min (at most 200 atoms, 6 faces) on 16 vCPUs (AMD EPYC), summing to 47 min.", "r²SCAN+rVV10 relaxation in a fixed cell, 7 runs (4 k-points, spin-polarised, cell with vacuum): from 3.6 min (216 atoms, 8 steps) to 6.4 min (144 atoms, 21 steps) on 16 vCPUs (Intel Xeon), summing to 35 min.", "r²SCAN+rVV10 single point, 16 runs (spin-polarised): from 30 s (72 atoms, 3×3×3 k-mesh) to 11 min (216 atoms, 9 k-points, cell with vacuum) on 16 vCPUs (Intel Xeon), summing to 44 min.", "r²SCAN+rVV10 single point (216 atoms, 42 k-points, spin-polarised, cell with vacuum): 30 min on 32 vCPUs (Intel Xeon).", "r²SCAN+rVV10 single point with band energies, 4 runs (spin-polarised): from 31 s (72 atoms, 3×3×3 k-mesh, bands at 1 k-point) to 12 min (216 atoms, 6 k-points, bands at 17 k-points, cell with vacuum) on 16 vCPUs (Intel Xeon), summing to 32 min.", "HSE06 single point with band energies (72 atoms, 3×3×3 k-mesh, bands at 3 k-points, spin-polarised): 3.2 min on 32 vCPUs (Intel Xeon).", "HSE06 single point, 3 runs (144 atoms, spin-polarised, cell with vacuum): from 6.2 min (2 k-points) to 8.7 min (4 k-points) on 16 vCPUs (Intel Xeon), summing to 22 min.", "r²SCAN+rVV10 single point (216 atoms, 9 k-points, spin-polarised, cell with vacuum): 88 min on 16 vCPUs (Intel Xeon).", "r²SCAN+rVV10 single point (216 atoms, 42 k-points, spin-polarised, cell with vacuum): 55 min on 32 vCPUs (Intel Xeon).", "Together these used 118 vCPU-hours.", "These runs were for 6 cuts of its faces together."]}}